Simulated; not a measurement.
{"film": "CoAl", "face": "CoAl(110)", "precursor": "Co(tmeda)Cl2", "co_reactants": ["Al(N(CH3)2)3", "H2"], "abbreviations": {"tmeda": "tetramethylethylenediamine, C6H16N2"}, "about": "A calculated cycle of thermal atomic layer deposition (ALD), in growth on one face of the film itself, so it says nothing of nucleation on another material. Its values are calculated, and use a measurement only where they say so. The precursor and the process may never have been tried, and volatility wasn't calculated. * marks an adsorbed species, (g) a gas and (s) a solid. Formulas show which atoms are joined, and no multiple bonds.", "caveat": "In rev-vdW-DF2's tests of this slab with Cl, CO and an adatom, a finer k-mesh than the energies' moved an energy of adsorption by up to 0.02 eV (0.8%), a wider cell (where the site was the same) by 0.006 eV (0.3%), and more held layers by 0.04 eV (1.9%), where the percentages are of those energies' mean size. The clean slab has no moment in rev-vdW-DF2, but r²SCAN+rVV10 has a magnetic state that is 41 meV an atom lower, which isn't used.", "series": ["Thermal ALD on CoAl(110) with Al(N(CH3)2)3 and then H2, in which the metal's precursor changes", "Thermal ALD on CoAl(110) from Co(tmeda)Cl2, in which the co-reactant changes", "Thermal ALD from Co(tmeda)Cl2 and Al(N(CH3)2)3 and then H2, in which the film or its face changes"], "conditions": "Co(tmeda)Cl2 at 10 Pa for 2 s, then Al(N(CH3)2)3 at 100 Pa for 10 s, then H2 at 100 Pa for 10 s, each followed by 5 s in vacuum. Single Al(N(CH3)2)3 units are in equilibrium with larger molecules, which are taken to land as such units with no barrier.", "method": {"slab": "The slab was cut from the crystal at rev-vdW-DF2's lattice (a = 2.839 Å), and is 6.2 Å thick, with its lowest 50% of atoms held and Al and Co outermost. It's the face that NiAl and RhAl have lowest in rev-vdW-DF2, and its surface energy is 5% above that of CoAl's own lowest, (210), at the middle of the film's range of chemical potentials.", "dft": "Plane-wave PAW DFT in our DFT code. Each adsorbed fragment and each step was calculated alone on a slab about 11 to 14 Å wide. Learned potentials proposed poses and paths, and rev-vdW-DF2 gave the structures and the adsorbates' harmonic vibrations. r²SCAN+rVV10, optB88-vdW and RPBE are single points on those. optB88-vdW is close kin to rev-vdW-DF2, so their agreement shows little. RPBE has no dispersion, and can leave a molecule unbound on those structures, which acts as a false barrier to its landing, so its kinetics means little for bulky precursors. r²SCAN+rVV10 would make this slab a magnet, so for states with a moment it ran without spin, and rev-vdW-DF2's change with spin was added. ", "network": "The steps were listed by rule: the loss of each ligand, the scissions of small fragments, chosen transfers of H and of ligands, and the ways to volatile products. A step outside that list may be faster. A metal complex or silane that any of our cycles doses is taken only in the pose in which it lands, even where a step makes it on the face. Some have a form that is lower by 0.2 to about 2 eV, so such a step can be far too slow. A larger ligand breaks down only by the one or two routes that a rough search with the learned potential PET-MAD found easiest, and takes H in one order. That choice matters: for one Ru precursor, adding other cycles' carbon fragments cut the growth 7 to 600 times, and the precursor's own deposition thousands of times. The co-reactant by itself runs on all this cycle's steps, which depend on the precursor's ligands, so its own deposit, and whether growth counts as self-limited, can differ greatly between cycles on one face.", "rates": "Harmonic transition-state theory, on the adsorbates' own modes less a saddle's lowest, with those under 50 cm⁻¹ raised to that, and ideal gases with their full entropy. There's no tunnelling, and equivalent paths count once. Diffusion and a molecule's landing in its adsorbed state are assumed to have no barrier. An atom joins or leaves a solid, with no barrier, as a bare adatom. On a flat face a lone one usually lies well above the solid, so the last ligand may leave more easily at a real step or island. A metal atom can also do so with one of the face's O, as at a kink, and in a further run with one halogen. Either can give etching, which may or may not be real. Where DFT's layers of a compound film's own elements, or of Al or Zn, gather into islands, atoms also pass straight between those and the solids, which can speed etching as well as growth, though a step's values are a lone adatom's. Other atoms first have to leave theirs.", "simulation": "Our own mean-field rate equations, with 15 sites a nm² and nothing fitted to measurements, ran from the clean face for up to 100 cycles. Residues can go on building up for thousands, so even a growth that isn't marked as still changing may later fall, or stop. By-products never return, one with a metal, Si or B but no C or H leaves no faster than its vapour pressure in that functional allows (where it isn't also a reactant, and the calculated solids and 100 Pa of O2 can make it up; RPBE's is often many powers of ten above the others', and can give false etching), and the face keeps its structure. In a cycle, residues stay on top and block the face, and a solid that their chemical potentials favour is only noted. The precursor was also run by itself, on the steps that all its cycles on this face share, and once more with its metal's carbides, nitrides, oxides and phosphides free to grow and one atomic layer of the film within reach. Any carbon of its own can also become graphite, with no barrier, in a third such run, and in no other. In those three its own O, and its N except on a nitride, are crowded as its other fragments are. No other solid has a surface of its own, so the model can miss the growth of an oxide that ends a real window. The cycles ended sooner only where they repeated exactly, or were very slow to integrate. Any others are marked as still changing if their deposit varied by over 5% plus 0.005 atoms a nm² in the last 30, unless they swing. A swing's mean can depend on the time steps. The metal and each calculated compound of the film's two elements can grow, with no barrier to nucleation or to mixing, though a bare metal atom reaches a compound only through its pure solid, and one atomic layer of the earlier film can react in each cycle, or in the whole of a reactant's run by itself. Many windows rest on that depth. Bare foreign adatoms that are under 1e-20 a site name no solid, unless the face also holds islands of them, or bare carbon chains.", "crowding": "A fragment's binding weakens as in DFT's layers of it, or of one with the same two or more atoms other than H, and steeply beyond the densest, which a small cell can make too sharp for a large ligand. Any other, and NH3, is raised by the layer's spreading pressure times its van der Waals footprint, and if it's volatile by at most its binding. Any attraction in DFT's layers is left out, unless single atoms gather into islands. A gas with a calculated vapour pressure counts as volatile above 1e-4 Pa, a sharp switch that can itself start or stop the growth. Only this cycle's own layers lend their curves, so another cycle on this face may crowd the same fragment differently. A molecule that may lie on top of the layer takes almost no room, so one that evaporates slowly can pile up past a layer. A metal complex's saddle is raised as its reactants are, and any other by the mean of its two sides. There are no hydrogen bonds between unlike species, so NH3 and H2O are hindered too much. In 5678 of our rev-vdW-DF2 calculations of a fragment or a saddle in a layer of another, made after this rule was chosen, the mean rise was 0.52 eV, and 0.80 eV by this rule, whose mean error was 0.50 eV (77% of the rises' mean size). 40% of those layers were of O, CO, Cl or F, and 75% on pure metals. A full layer can jam, since a step's products need their whole size in it, which can give a false lack of growth. Growth can be very sensitive to those sizes: making one residue 7% smaller cut one cycle's a hundredfold, and giving fragments that differ only in H their own sizes, in place of one, moved some onsets by over 200 K, in several functionals alike. The model also assumes that H crowds only H, that bare metal atoms crowd only each other, that a co-reactant's own O, N, halogen, Si, B, Al or Zn species crowd only each other (but for O beside a halide or oxide precursor), and that all the rest crowd each other. In DFT's layers those groups do crowd each other. The assumption stands in for a real layer's defects and for reactions on top of it, so the groups' amounts can add up to more than a real face holds. One further run has a single group. Where a layer was calculated in two cells, and its lone fragment binds more strongly in the wider one than in the narrower, that gain is left out, as is any smaller repulsion."}, "checks_against_measurements": ["This model missed our pass mark against published processes (70% of each outcome right, and temperatures within 50 K, better than guessing their median and 75% in order). So did an earlier version, whose cases guided its changes. It ran at its own doses, on flat faces, and is fitted to no case, but wasn't built blind to any. Growth counted, self-limited or not, at any temperature that the paper tried, unless one foreign solid stayed favoured. The figures are rev-vdW-DF2's. Its new cases are too few for a pass. Of 6 processes that grew the metal, it grew it in 3, but all of those are just old cases with one more dose. In 6 that grew an oxide or a nitride, it grew no metal, but nothing else either. For 7 precursors, its temperatures of decomposition were a mean 219 K from the published ones (42% of the absolute temperature; +162 K with its sign), or 120 K (23%; +40 K) if their carbon can become graphite, against 85 K for guessing their median. Many of the published ones are only upper bounds, and one is disputed. On the old cases, which are no test of the changes, it grew the metal in 19 of the 24 that did (RPBE in 4, and rev-vdW-DF2 in 2 if every adsorbate crowds every other), and wrongly in 3 of the 11 that didn't. It was off by 78 K (16%; +58 K) in 18 lowest reported temperatures of growth, against 47 K for guessing, and by 267 K (50%; +255 K) in 8 of decomposition, or 126 K (24%; +37 K) with graphite, against 86 K. Temperatures outside 50 to 650 °C count as those ends, and without graphite 9 of the 15 precursors didn't decompose below 650 °C. Most of the processes that grew the metal burn the ligands of Ru, Rh or Ir, and none confirms the model's growth from a chloride, or of a silicide or an aluminide.", "Against the tabulated enthalpies of 26 whole reactions of 12 precursors (halides, carbonyls and RuO₄), for each molecule of precursor, the mean absolute error was 1.57 eV (47% of the mean size) in rev-vdW-DF2, 1.59 (47%) in r²SCAN+rVV10, 1.94 (57%) in optB88-vdW and 1.76 (52%) in RPBE. Every one was too far uphill in every method, so the methods' spread doesn't show this error. VASP repeated three of them in all but RPBE, and was a further 0.05 to 0.36 eV uphill (2% to 13% of the error). In rev-vdW-DF2, 93 differences between them of over 0.3 eV (5.1 on average) were 15% off, and 95% had the right sign. So rev-vdW-DF2 missed our pass mark (0.5 eV and 15%). For 3 that burn two precursors' ligands, the mean absolute error was 5.53 eV (8.9% of the mean size) in rev-vdW-DF2, 4.46 (7.1%) in r²SCAN+rVV10, 5.67 (9.1%) in optB88-vdW and 4.88 (7.8%) in RPBE. So rev-vdW-DF2 missed our pass mark (the same).", "Against 15 barriers of small molecules on Ru, Rh, Ir and NiAl, derived from measurements (three are those of functionals that match molecular beams, one of them RPBE), the mean absolute error was 0.41 eV (46% of the mean size) in rev-vdW-DF2, 0.50 (55%) in r²SCAN+rVV10, 0.35 (39%) in optB88-vdW and 0.16 (18%) in RPBE. On average rev-vdW-DF2 put the 7 from the gas 0.56 eV (77%) too low, the 5 splittings on the surface 0.29 eV (31%) too low and the 3 recombinations 0.28 eV (22%) too high. In rev-vdW-DF2, 29 differences between them of over 0.2 eV (0.87 on average) were 58% off, and 86% had the right sign. So rev-vdW-DF2 missed our pass mark (0.2 eV and 25%, with differences under 50% off and 85% right in sign). RPBE met it. Trends between faces are barely tested. No measured case had a halogen, a precursor or a large ligand, or was on Mo or a silicide.", "Against 9 binding energies of H, O and small molecules on Ru, Rh and Ir, derived from measurements, the mean absolute error was 0.33 eV (29% of the mean size) in rev-vdW-DF2, 0.49 (43%) in r²SCAN+rVV10, 0.33 (29%) in optB88-vdW and 0.29 (25%) in RPBE. In rev-vdW-DF2, all of them were too strong. RPBE's error is mostly that of NH₃ and two alkanes, which it binds too weakly or not at all. In rev-vdW-DF2, 7 differences between them of over 0.2 eV (0.61 on average) were 25% off, and 100% had the right sign. So rev-vdW-DF2 missed our pass mark (0.2 eV and 25%, with differences under 50% off and 85% right in sign). Trends between faces are barely tested. No measured case had a halogen, a precursor or a large ligand, or was on Mo or a compound."], "this_network": {"fragments": 113, "steps": {"with a saddle": 152, "with no saddle on their lowest proposed path": 6, "with an estimated top": 7, "dropped, since a fragment of theirs falls apart by itself": 1}, "layers": 17}, "how_steps_are_given": "Each functional's list is the reaction energy and the barrier (electronic, in eV), and log10 of the rate constant per second at 200, 300 and 400 °C. All are for the bare face, and count from reactants that lie apart, so crowding changes them. A rate is the constant times each reactant's coverage, and a landing's is for one site at its dose's pressure. The bonds and the prefactor are rev-vdW-DF2's, and the prefactor goes with the electronic barrier at 300 °C. The lists of fastest steps rank only scissions, chosen transfers and desorption, and not additions or most other reverse steps, which may be faster.", "cycle": {"simulation": "rev-vdW-DF2's at 300 °C", "outcome": "self-limited growth, with solid AlN favoured", "its mean cycle's balance for each Co atom, to two figures, without traces but with side reactions, which an endless supply of gas can make huge": "Co(tmeda)Cl2(g) + 0.077 [Al(N(CH3)2)3]2(g) + 1.5 Al(N(CH3)2)3(g) → CoAl(s) + 0.63 AlCl3(g) + 4.8 CH3NCH2(g) + 1.2 C2H4(g) + 0.059 C2H2(g) + 2.2 HCN(g) + 4 H2(g) + 1.7 CH4(g)", "route": "One closed route along that cycle's net flows, for one unit of CoAl. Others run beside it, so its net reaction needn't be the balance. On balance this route takes up no H2.", "net": {"reaction": "Co(tmeda)Cl2(g) + 5/3 Al(N(CH3)2)3(g) → CoAl(s) + 2/3 AlCl3(g) + 5 CH3NCH2(g) + 3/2 C2H4(g) + 2 HCN(g) + 9/2 H2(g) + CH4(g)", "electronic energy, and free energy at 200, 300 and 400 °C with each gas at 1 bar, in eV": {"rev-vdW-DF2": [8.83, -1.52, -3.31, -5.11], "r²SCAN+rVV10": [10.85, 0.5, -1.29, -3.09], "optB88-vdW": [8.96, -1.4, -3.19, -4.98], "RPBE": [6.17, -4.19, -5.98, -7.77]}, "agreement": "The functionals agree on the sign at 300 °C, where they differ by up to 4.69 eV, or 136% of its mean size.", "by_other_methods": {"about": "Enthalpy at 298 K, partly from measurement. The gases and the solid's free atoms are in each method, in Gaussians, with rev-vdW-DF2's vibrations. The atoms condense by their elements' measured enthalpies of sublimation (CRC Handbook, 2000), and a compound forms from its elements in rev-vdW-DF2. It has no spin–orbit coupling, whose lowering of a heavy atom would put deposition further downhill. No rate or simulation uses it. Against the tabulated enthalpies of 12 reductions of gaseous halides and oxides by H₂, the mean absolute error was 0.46 eV (20% of the mean size) in ωB97M-V, 0.55 (23%) in ωB97M(2) and 0.35 (15%) in CCSD(T). So ωB97M-V missed our pass mark (0.5 eV and 15%). On the 26 reactions by which the slabs' methods were checked, the mean absolute error was 0.72 eV (21% of the mean size) in ωB97M-V, 0.85 (25%) in ωB97M(2) and 0.32 (9.4%) in CCSD(T). On the 3 that burn ligands, the mean absolute error was 1.68 eV (2.7% of the mean size) in ωB97M-V, 1.68 (2.7%) in ωB97M(2) and 0.32 (2.1%) in CCSD(T) (on the 1 that gave a value). No scored case had Rh or Ir. The double hybrid ωB97M(2) can break down on Ni and Co complexes: it gives 4.0 eV for Ni(CO)4 → Ni + 4 CO, over twice CCSD(T)'s 1.9. No scored case had Co.", "enthalpy_at_25_°C_eV": {"ωB97M-V": 8.38, "ωB97M(2)": 8.42}}}, "doses": [{"dose": "Co(tmeda)Cl2", "sum": "Co(tmeda)Cl2(g) + 5/3 Al* + CN* → CoAl(s) + 2/3 AlCl3(g) + CH3N(C)CHC* + 2 HCN(g) + 5 H2(g) + 1/2 C2*", "steps": [{"step": "Co(tmeda)Cl2(g) → Co(tmeda)Cl2*", "rev-vdW-DF2": [-2.05, 0.0, 3.7, 3.7, 3.6], "r²SCAN+rVV10": [0.0, 3.7, 3.7, 3.6], "optB88-vdW": [-2.04, 0.0, 3.7, 3.7, 3.6], "RPBE": [-0.16, 0.0, -1.1, -1.3, -1.3]}, {"step": "Co(tmeda)Cl2* → Co(tmeda)Cl* + Cl*", "rev-vdW-DF2": [-0.96, 0.02, 12.3, 12.3, 12.3], "r²SCAN+rVV10": [0.0, 12.7, 12.6, 12.6], "optB88-vdW": [-0.93, 0.02, 12.2, 12.3, 12.3], "RPBE": [-0.85, 0.04, 12.1, 12.1, 12.2], "bonds_at_the_saddle": "Co–Cl 2.83 Å", "log10_prefactor": 12.5}, {"step": "Co(tmeda)Cl* → Co(tmeda)* + Cl*", "rev-vdW-DF2": [0.04, 12.3, 12.4, 12.5], "r²SCAN+rVV10": [11.4, 11.6, 11.8], "optB88-vdW": [-0.66, 0.04, 12.4, 12.5, 12.5], "RPBE": [-0.79, 0.0, 12.8, 12.8, 12.8], "bonds_at_the_saddle": "Co–Cl 2.93 Å", "log10_prefactor": 12.8}, {"step": "Co(tmeda)* → Co(CH3N(CH2)CH2CH2N(CH3)CH3)* + H*", "rev-vdW-DF2": [-0.01, 0.91, 4.5, 5.9, 6.9], "r²SCAN+rVV10": [0.87, 4.9, 6.2, 7.2], "optB88-vdW": [0.17, 1.02, 3.3, 4.9, 6.1], "RPBE": [0.4, 1.17, 1.7, 3.6, 5.0], "bonds_at_the_saddle": "C–H 1.49 Å", "log10_prefactor": 13.9}, {"step": "Co(CH3N(CH2)CH2CH2N(CH3)CH3)* → Co* + CH3N(CH2)CH2CH2N(CH3)CH3*", "note": "Its top is the highest of several saddles.", "rev-vdW-DF2": [0.44, 1.47, -1.9, 0.8, 2.8], "r²SCAN+rVV10": [1.78, -5.2, -1.9, 0.4], "optB88-vdW": [0.48, 1.42, -1.4, 1.3, 3.1], "RPBE": [0.57, 1.3, -0.1, 2.3, 4.0], "bonds_at_the_saddle": "Co–N 3.58 Å", "log10_prefactor": 13.7}, {"step": "CH3N(CH2)CH2CH2N(CH3)CH3* → CH3N(CH)CH2CH2N(CH3)CH3* + H*", "rev-vdW-DF2": [-0.47, 0.24, 11.5, 11.8, 12.0], "r²SCAN+rVV10": [-0.5, 0.27, 11.3, 11.6, 11.9], "optB88-vdW": [-0.42, 0.28, 11.1, 11.5, 11.8], "RPBE": [-0.61, 0.29, 11.0, 11.4, 11.7], "bonds_at_the_saddle": "C–H 1.64 Å", "log10_prefactor": 14.0}, {"step": "CH3N(CH)CH2CH2N(CH3)CH3* → CH3N(CH)CH2CH2N(CH2)CH3* + H*", "rev-vdW-DF2": [-0.24, 0.91, 3.5, 5.0, 6.0], "r²SCAN+rVV10": [-0.45, 0.71, 5.6, 6.7, 7.5], "optB88-vdW": [-0.08, 1.06, 1.9, 3.6, 4.8], "RPBE": [0.36, 1.34, -1.1, 1.2, 2.7], "bonds_at_the_saddle": "C–H 1.50 Å", "log10_prefactor": 12.9}, {"step": "CH3N(CH)CH2CH2N(CH2)CH3* → CH3N(C)CH2CH2N(CH2)CH3* + H*", "rev-vdW-DF2": [-1.38, 11.8, 12.2, 12.5], "r²SCAN+rVV10": [-1.43, 0.29, 11.5, 12.0, 12.3], "optB88-vdW": [-1.35, 11.8, 12.3, 12.6], "RPBE": [-1.53, 13.0, 13.1, 13.1], "bonds_at_the_saddle": "C–H 1.43 Å", "log10_prefactor": 14.5}, {"step": "CH3N(C)CH2CH2N(CH2)CH3* → CH3N(C)CH2CH2N(CH)CH3* + H*", "rev-vdW-DF2": [-0.37, 0.23, 11.7, 12.0, 12.2], "r²SCAN+rVV10": [-0.35, 0.24, 11.5, 11.8, 12.1], "optB88-vdW": [-0.35, 11.3, 11.7, 11.9], "RPBE": [-0.35, 0.27, 11.3, 11.6, 11.9], "bonds_at_the_saddle": "C–H 1.64 Å", "log10_prefactor": 14.0}, {"step": "CH3N(C)CH2CH2N(CH)CH3* → CH3N(C)CH2CH2N(C)CH3* + H*", "note": "Its lowest proposed path had no saddle. Any further barrier is the height of a pose on that path over the lowest one.", "rev-vdW-DF2": [-0.89, 0.01, 13.0, 13.1, 13.1], "r²SCAN+rVV10": [-1.06, 0.0, 13.0, 13.1, 13.1], "optB88-vdW": [-0.82, 0.09, 13.0, 13.1, 13.1], "RPBE": [-0.97, 0.0, 13.0, 13.1, 13.1], "log10_prefactor": 13.2}, {"step": "CH3N(C)CH2CH2N(C)CH3* → CH3N(C)CH2CH2N(C)CH2* + H*", "rev-vdW-DF2": [0.36, 1.29, 0.7, 2.8, 4.4], "r²SCAN+rVV10": [0.3, 1.26, 1.0, 3.1, 4.6], "optB88-vdW": [0.45, 1.4, -0.4, 1.9, 3.6], "RPBE": [0.57, 1.51, -1.6, 1.0, 2.8], "bonds_at_the_saddle": "C–H 1.46 Å", "log10_prefactor": 14.2}, {"step": "CH3N(C)CH2CH2N(C)CH2* → CH3N(C)CH2CH2NC* + CH2*", "rev-vdW-DF2": [-0.48, 4.9, 6.3, 7.4], "r²SCAN+rVV10": [-0.69, 0.89, 4.4, 5.9, 7.0], "optB88-vdW": [-0.47, 0.83, 5.0, 6.4, 7.4], "RPBE": [-0.67, 0.75, 5.9, 7.2, 8.1], "bonds_at_the_saddle": "N–C 2.00 Å", "log10_prefactor": 13.7}, {"step": "CH3N(C)CH2CH2NC* → CH3N(C)CH2CHNC* + H*", "rev-vdW-DF2": [0.01, 1.34, 1.1, 3.2, 4.7], "r²SCAN+rVV10": [0.01, 1.43, 0.1, 2.4, 4.1], "optB88-vdW": [0.11, 1.41, 0.3, 2.6, 4.2], "RPBE": [1.56, -1.3, 1.3, 3.1], "bonds_at_the_saddle": "C–H 1.72 Å", "log10_prefactor": 15.0}, {"step": "CH3N(C)CH2CHNC* → CH3N(C)CH2CH* + CN*", "rev-vdW-DF2": [-0.22, 4.4, 5.9, 7.0], "r²SCAN+rVV10": [-0.53, 0.77, 5.5, 6.9, 7.8], "optB88-vdW": [0.92, 3.9, 5.5, 6.7], "RPBE": [-0.14, 1.03, 2.7, 4.5, 5.8], "bonds_at_the_saddle": "N–C 1.90 Å", "log10_prefactor": 13.6}, {"step": "CH3N(C)CH2CH* → CH3N(C)CH2C* + H*", "rev-vdW-DF2": [-0.66, 0.09, 12.8, 12.9, 13.0], "r²SCAN+rVV10": [-0.7, 12.5, 12.6, 12.7], "optB88-vdW": [-0.65, 12.6, 12.7, 12.8], "RPBE": [-0.65, 12.5, 12.6, 12.7], "bonds_at_the_saddle": "C–H 1.54 Å", "log10_prefactor": 13.7}, {"step": "CH3N(C)CH2C* → CH3NC* + CH2C*", "rev-vdW-DF2": [-0.17, 1.04, 4.2, 6.0, 7.3], "r²SCAN+rVV10": [-0.31, 1.17, 2.8, 4.9, 6.3], "optB88-vdW": [-0.2, 0.95, 5.1, 6.8, 8.0], "RPBE": [-0.11, 0.98, 4.9, 6.6, 7.8], "bonds_at_the_saddle": "C–N 2.21 Å", "log10_prefactor": 15.2}, {"step": "CH2C* → CHC* + H*", "rev-vdW-DF2": [-0.02, 0.9, 5.2, 6.7, 7.7], "r²SCAN+rVV10": [-0.06, 0.91, 5.2, 6.6, 7.7], "optB88-vdW": [0.0, 0.95, 4.7, 6.3, 7.4], "RPBE": [0.16, 0.97, 4.5, 6.1, 7.2], "bonds_at_the_saddle": "C–H 1.48 Å", "log10_prefactor": 14.6}, {"step": "CH3NC* + CHC* → CH3N(C)CHC*", "rev-vdW-DF2": [-0.28, 1.16, 0.1, 2.3, 3.8], "r²SCAN+rVV10": [-0.09, 1.26, -1.0, 1.3, 3.0], "optB88-vdW": [-0.24, 1.17, 0.0, 2.2, 3.7], "RPBE": [-0.43, 1.06, 1.1, 3.1, 4.5], "bonds_at_the_saddle": "C–N 1.85 Å", "log10_prefactor": 12.4}, {"step": "CH2* → CH* + H*", "rev-vdW-DF2": [-0.65, 0.05, 12.9, 12.9, 12.9], "r²SCAN+rVV10": [-0.65, 0.06, 12.8, 12.8, 12.9], "optB88-vdW": [-0.65, 0.06, 12.7, 12.8, 12.8], "RPBE": [-0.62, 0.06, 12.8, 12.8, 12.9], "bonds_at_the_saddle": "C–H 1.50 Å", "log10_prefactor": 13.3}, {"step": "Al* + Cl* → AlCl*", "times": "2/3", "rev-vdW-DF2": [-0.5, 0.47, 8.1, 9.0, 9.6], "r²SCAN+rVV10": [-0.5, 0.58, 6.9, 8.0, 8.8], "optB88-vdW": [-0.57, 0.42, 8.6, 9.4, 9.9], "RPBE": [-0.92, 0.36, 9.2, 9.9, 10.4], "bonds_at_the_saddle": "Al–Cl 2.60 Å", "log10_prefactor": 13.1}, {"step": "AlCl* + Cl* → AlCl2*", "times": "2/3", "rev-vdW-DF2": [0.33, 0.52, 7.3, 8.3, 9.0], "r²SCAN+rVV10": [0.38, 0.6, 6.4, 7.6, 8.3], "optB88-vdW": [0.27, 0.48, 7.8, 8.7, 9.3], "RPBE": [0.22, 0.45, 8.1, 8.9, 9.5], "bonds_at_the_saddle": "Al–Cl 2.54 Å", "log10_prefactor": 12.9}, {"step": "AlCl2* + Cl* → AlCl3*, with no saddle by assumption", "times": "2/3", "note": "Many starts of AlCl3* fell apart as they relaxed on the learned potential PET-MAD, so the simulation lets it split and rejoin with no saddle, beside any path that has one. DFT didn't test that.", "reaction_energy_eV": {"rev-vdW-DF2": 0.4, "r²SCAN+rVV10": 0.63, "optB88-vdW": 0.3, "RPBE": 0.29}}, {"step": "AlCl3* → AlCl3(g)", "times": "2/3", "rev-vdW-DF2": [1.95, 1.95, -3.9, -0.4, 2.0], "r²SCAN+rVV10": [2.07, 2.07, -5.1, -1.5, 1.1], "optB88-vdW": [1.96, 1.96, -4.0, -0.5, 1.9], "RPBE": [0.97, 0.97, 6.6, 8.2, 9.3], "log10_prefactor": 16.7}, {"step": "CH* → C* + H*", "rev-vdW-DF2": [-0.14, 0.9, 4.3, 5.9, 6.9], "r²SCAN+rVV10": [-0.25, 0.85, 4.9, 6.3, 7.3], "optB88-vdW": [-0.1, 0.95, 3.8, 5.4, 6.6], "RPBE": [0.11, 1.8, 3.8, 5.2], "bonds_at_the_saddle": "C–H 1.53 Å", "log10_prefactor": 13.8}, {"step": "CN* + H* → HCN*", "times": "2", "rev-vdW-DF2": [0.03, 1.0, 2.5, 4.3, 5.7], "r²SCAN+rVV10": [0.03, 1.07, 1.7, 3.7, 5.1], "optB88-vdW": [0.02, 1.03, 2.2, 4.1, 5.4], "RPBE": [0.11, 0.99, 2.5, 4.4, 5.7], "bonds_at_the_saddle": "C–H 1.41 Å", "log10_prefactor": 13.1}, {"step": "HCN* → HCN(g)", "times": "2", "rev-vdW-DF2": [2.29, 2.29, -6.8, -2.6, 0.3], "r²SCAN+rVV10": [2.67, 2.67, -10.8, -5.9, -2.5], "optB88-vdW": [2.17, 2.17, -5.5, -1.6, 1.2], "RPBE": [1.47, 1.47, 1.9, 4.6, 6.4], "log10_prefactor": 17.5}, {"step": "2 C* → C2*", "times": "1/2", "rev-vdW-DF2": [0.5, 1.68, -4.3, -1.2, 1.0], "r²SCAN+rVV10": [0.77, 1.94, -7.0, -3.5, -1.0], "optB88-vdW": [0.38, 1.67, -4.2, -1.1, 1.1], "RPBE": [0.2, 1.73, -4.9, -1.7, 0.6], "bonds_at_the_saddle": "C–C 2.00 Å", "log10_prefactor": 13.6}, {"step": "2 H* → H2*, with no saddle by assumption", "times": "5", "note": "Many starts of H2* fell apart as they relaxed on the learned potential PET-MAD, so the simulation lets it split and rejoin with no saddle, beside any path that has one. DFT didn't test that.", "reaction_energy_eV": {"rev-vdW-DF2": 1.43, "r²SCAN+rVV10": 1.67, "optB88-vdW": 1.3, "RPBE": 1.2}}, {"step": "H2* → H2(g)", "times": "5", "rev-vdW-DF2": [0.04, 0.04, 11.6, 11.5, 11.4], "r²SCAN+rVV10": [0.04, 0.04, 11.7, 11.6, 11.5], "optB88-vdW": [0.05, 0.05, 11.5, 11.4, 11.3], "RPBE": [0.0, 0.0, 12.1, 11.9, 11.8], "log10_prefactor": 11.9}, {"step": "Co* → Co(s)", "note": "r²SCAN+rVV10's energy is left out, since the adatom's borrowed change with spin wouldn't cancel against the solid's own. That functional's simulation still uses it.", "reaction_energy_eV": {"rev-vdW-DF2": -0.96, "optB88-vdW": -0.91, "RPBE": -0.7}}, {"step": "Co(s) + Al* → CoAl(s)", "reaction_energy_eV": {"rev-vdW-DF2": -0.65, "r²SCAN+rVV10": -0.53, "optB88-vdW": -0.62, "RPBE": -0.77}}]}, {"dose": "Al(N(CH3)2)3", "sum": "5/3 Al(N(CH3)2)3(g) → 5/3 Al* + 5 CH3NCH2(g) + 5/2 H2(g)", "steps": [{"step": "Al(N(CH3)2)3(g) → Al(N(CH3)2)3*", "times": "5/3", "rev-vdW-DF2": [-2.55, 0.0, 1.7, 3.3, 4.4], "r²SCAN+rVV10": [-2.65, 0.0, 0.6, 2.4, 3.6], "optB88-vdW": [-2.67, 0.0, 1.0, 2.7, 3.9], "RPBE": [0.0, 4.8, 4.4, 3.6]}, {"step": "Al(N(CH3)2)3* → Al(N(CH3)2)2* + N(CH3)2*", "times": "5/3", "rev-vdW-DF2": [-0.09, 0.47, 7.0, 7.8, 8.5], "r²SCAN+rVV10": [-0.2, 9.7, 10.1, 10.4], "optB88-vdW": [0.05, 0.6, 5.6, 6.7, 7.5], "RPBE": [0.04, 0.65, 5.1, 6.3, 7.1], "bonds_at_the_saddle": "Al–N 2.27 Å", "log10_prefactor": 12.0}, {"step": "Al(N(CH3)2)2* → Al(N(CH3)2)* + N(CH3)2*", "times": "5/3", "rev-vdW-DF2": [0.07, 0.61, 7.5, 8.6, 9.3], "r²SCAN+rVV10": [-0.19, 0.44, 9.3, 10.0, 10.6], "optB88-vdW": [0.17, 0.65, 7.0, 8.2, 9.0], "RPBE": [-0.06, 0.51, 8.6, 9.5, 10.1], "bonds_at_the_saddle": "Al–N 2.43 Å", "log10_prefactor": 13.9}, {"step": "Al(N(CH3)2)* → Al* + N(CH3)2*", "times": "5/3", "rev-vdW-DF2": [0.64, 1.17, -0.7, 1.4, 2.9], "r²SCAN+rVV10": [0.63, 1.23, -1.3, 0.9, 2.5], "optB88-vdW": [0.7, 1.21, -1.1, 1.1, 2.6], "RPBE": [1.79, -7.2, -4.0, -1.7], "bonds_at_the_saddle": "Al–N 2.45 Å", "log10_prefactor": 11.7}, {"step": "N(CH3)2* → CH3NCH2* + H*", "times": "5", "rev-vdW-DF2": [0.3, 11.0, 11.4, 11.7], "r²SCAN+rVV10": [-1.0, 0.29, 11.1, 11.5, 11.8], "optB88-vdW": [0.38, 10.1, 10.7, 11.1], "RPBE": [-0.7, 0.38, 10.2, 10.7, 11.1], "bonds_at_the_saddle": "C–H 1.48 Å", "log10_prefactor": 14.1}, {"step": "CH3NCH2* → CH3NCH2(g)", "times": "5", "rev-vdW-DF2": [2.0, 2.0, -3.0, 0.7, 3.3], "r²SCAN+rVV10": [2.35, 2.35, -6.7, -2.4, 0.6], "optB88-vdW": [1.88, 1.88, -1.7, 1.8, 4.2], "RPBE": [0.94, 0.94, 8.4, 10.0, 11.2], "log10_prefactor": 18.3}, {"step": "2 H* → H2*, with no saddle by assumption", "times": "5/2", "values": "as above"}, {"step": "H2* → H2(g)", "times": "5/2", "values": "as above"}]}, {"dose": "H2", "sum": "CH3N(C)CHC* + 3 H2(g) + 1/2 C2* → 3/2 C2H4(g) + CH4(g) + CN*", "steps": [{"step": "CH3N(C)CHC* → CH3NC* + CHC*", "rev-vdW-DF2": [0.28, 1.44, -1.4, 1.2, 3.0], "r²SCAN+rVV10": [0.09, 1.35, -0.5, 1.9, 3.6], "optB88-vdW": [0.24, 1.4, -1.1, 1.5, 3.3], "RPBE": [0.43, 1.49, -2.0, 0.7, 2.6], "bonds_at_the_saddle": "C–N 1.85 Å", "log10_prefactor": 13.8}, {"step": "CH3NC* → CH2NC* + H*", "rev-vdW-DF2": [0.14, 1.6, 3.4, 4.7], "r²SCAN+rVV10": [1.17, 1.3, 3.1, 4.5], "optB88-vdW": [0.17, 1.2, 0.9, 2.9, 4.2], "RPBE": [0.1, 1.34, -0.5, 1.6, 3.2], "bonds_at_the_saddle": "C–H 1.70 Å", "log10_prefactor": 13.5}, {"step": "CH2NC* → CN* + CH2*", "rev-vdW-DF2": [-0.41, 5.7, 6.9, 7.7], "r²SCAN+rVV10": [-0.77, 0.57, 6.8, 7.8, 8.5], "optB88-vdW": [-0.32, 5.2, 6.4, 7.3], "RPBE": [-0.07, 0.87, 3.6, 5.2, 6.2], "bonds_at_the_saddle": "N–C 1.79 Å", "log10_prefactor": 12.8}, {"step": "H2(g) → H2*", "times": "3", "rev-vdW-DF2": [-0.04, 0.0, 5.8, 5.7, 5.7], "r²SCAN+rVV10": [-0.04, 0.0, 5.8, 5.7, 5.7], "optB88-vdW": [-0.05, 0.0, 5.8, 5.7, 5.7], "RPBE": [0.0, 0.0, 5.8, 5.7, 5.7]}, {"step": "H2* → 2 H*, with no saddle by assumption", "times": "3", "note": "Many starts of H2* fell apart as they relaxed on the learned potential PET-MAD, so the simulation lets it split and rejoin with no saddle, beside any path that has one. DFT didn't test that.", "reaction_energy_eV": {"rev-vdW-DF2": -1.43, "r²SCAN+rVV10": -1.67, "optB88-vdW": -1.3, "RPBE": -1.2}}, {"step": "C2* + H* → CHC*", "times": "1/2", "rev-vdW-DF2": [-0.28, 1.02, 2.3, 4.2, 5.5], "r²SCAN+rVV10": [-0.32, 1.02, 2.3, 4.2, 5.5], "optB88-vdW": [-0.27, 1.06, 1.8, 3.8, 5.2], "RPBE": [-0.35, 0.99, 2.5, 4.4, 5.7], "bonds_at_the_saddle": "C–H 1.62 Å", "log10_prefactor": 13.1}, {"step": "CHC* + H* → CH2C*", "times": "3/2", "rev-vdW-DF2": [0.02, 0.92, 3.8, 5.5, 6.7], "r²SCAN+rVV10": [0.06, 0.96, 3.3, 5.1, 6.4], "optB88-vdW": [0.0, 0.95, 3.4, 5.2, 6.5], "RPBE": [-0.16, 0.81, 4.9, 6.4, 7.5], "bonds_at_the_saddle": "C–H 1.48 Å", "log10_prefactor": 13.6}, {"step": "CH2C* + H* → CH2CH*", "times": "3/2", "rev-vdW-DF2": [0.51, 3.4, 5.1, 6.2], "r²SCAN+rVV10": [0.62, 1.01, 2.1, 4.0, 5.3], "optB88-vdW": [0.47, 0.86, 3.6, 5.2, 6.4], "RPBE": [0.46, 0.91, 3.1, 4.8, 6.0], "bonds_at_the_saddle": "C–H 1.58 Å", "log10_prefactor": 12.8}, {"step": "CH2CH* + H* → C2H4*", "times": "3/2", "rev-vdW-DF2": [0.2, 0.5, 7.4, 8.4, 9.1], "r²SCAN+rVV10": [0.22, 0.52, 7.3, 8.3, 9.0], "optB88-vdW": [0.18, 0.52, 7.3, 8.3, 9.0], "RPBE": [0.16, 0.51, 7.4, 8.3, 9.0], "bonds_at_the_saddle": "C–H 1.70 Å", "log10_prefactor": 12.8}, {"step": "C2H4* → C2H4(g)", "times": "3/2", "rev-vdW-DF2": [1.4, 1.4, 2.4, 5.0, 6.7], "r²SCAN+rVV10": [1.69, 1.69, -0.7, 2.4, 4.5], "optB88-vdW": [1.25, 1.25, 4.0, 6.3, 7.8], "RPBE": [0.61, 0.61, 10.8, 11.9, 12.6], "log10_prefactor": 17.2}, {"step": "CH2* + H* → CH3*", "rev-vdW-DF2": [0.11, 0.5, 6.8, 7.8, 8.6], "r²SCAN+rVV10": [0.19, 0.62, 5.5, 6.8, 7.7], "optB88-vdW": [0.01, 0.44, 7.4, 8.3, 9.0], "RPBE": [0.02, 0.45, 7.3, 8.2, 8.9], "bonds_at_the_saddle": "C–H 1.72 Å", "log10_prefactor": 12.2}, {"step": "CH3* + H* → CH4*", "rev-vdW-DF2": [0.46, 1.06, 2.0, 4.1, 5.6], "r²SCAN+rVV10": [0.7, 1.21, 0.3, 2.7, 4.4], "optB88-vdW": [0.29, 1.0, 2.6, 4.6, 6.0], "RPBE": [-0.03, 0.9, 3.7, 5.5, 6.7], "bonds_at_the_saddle": "C–H 1.51 Å", "log10_prefactor": 13.4}, {"step": "CH4* → CH4(g)", "rev-vdW-DF2": [11.6, 11.6, 11.6], "r²SCAN+rVV10": [11.5, 11.5, 11.5], "optB88-vdW": [0.15, 0.15, 11.2, 11.3, 11.3], "RPBE": [-0.05, 0.0, 13.0, 13.1, 12.8], "log10_prefactor": 12.6}]}]}, "competing_reactions": {"fastest_steps_of_each_reactant_and_ligand": {"Co(tmeda)Cl2*": [{"step": "Co(tmeda)Cl2* → Co(tmeda)Cl* + Cl*", "values": "as above"}, {"step": "Co(tmeda)Cl2* → CoCl2* + tmeda*", "note": "Its top isn't a converged saddle, but is held where a learned potential's was.", "rev-vdW-DF2": [-0.27, 7.3, 8.4, 9.2], "r²SCAN+rVV10": [5.6, 7.0, 8.0], "optB88-vdW": [-0.23, 0.79, 6.5, 7.8, 8.6], "RPBE": [0.08, 0.87, 5.6, 7.0, 8.0], "log10_prefactor": 14.7}, {"step": "Co(tmeda)Cl2* → Co(CH3N(CH2)CH2CH2N(CH3)CH3)Cl2* + H*", "rev-vdW-DF2": [-0.6, 0.6, 6.2, 7.1, 7.7], "r²SCAN+rVV10": [0.4, 8.3, 8.9, 9.2], "optB88-vdW": [-0.41, 0.75, 4.6, 5.8, 6.6], "RPBE": [-0.23, 1.29, -1.2, 1.0, 2.5], "bonds_at_the_saddle": "C–H 1.49 Å", "log10_prefactor": 12.4}, {"step": "Co(tmeda)Cl2* → Co(tmeda)Cl2(g)", "rev-vdW-DF2": [2.05, 2.05, -2.2, 1.5, 4.0], "r²SCAN+rVV10": [5.5, 7.8, 9.4], "optB88-vdW": [2.04, 2.04, -2.1, 1.5, 4.0], "RPBE": [0.16, 0.16, 13.0, 13.1, 13.1], "log10_prefactor": 19.4}], "Al(N(CH3)2)3*": [{"step": "Al(N(CH3)2)3* → Al(N(CH3)2)2* + N(CH3)2*", "values": "as above"}, {"step": "Co(tmeda)Cl2* + Al(N(CH3)2)3* → Al(N(CH3)2)3Cl* + Co(tmeda)Cl*", "note": "Its lowest proposed path had no saddle. Any further barrier is the height of a pose on that path over the lowest one.", "rev-vdW-DF2": [-0.4, 0.83, 1.4, 3.0, 4.1], "r²SCAN+rVV10": [0.6, 3.9, 5.1, 5.9], "optB88-vdW": [-0.37, 0.87, 1.0, 2.7, 3.9], "RPBE": [0.09, 1.61, -6.9, -3.9, -1.7], "log10_prefactor": 10.3}, {"step": "Al(N(CH3)2)3* → Al(N(CH3)2)3(g)", "rev-vdW-DF2": [2.55, 2.55, -7.6, -3.0, 0.2], "r²SCAN+rVV10": [2.65, 2.65, -8.7, -3.9, -0.6], "optB88-vdW": [2.67, 2.67, -8.9, -4.0, -0.7], "RPBE": [12.3, 13.1, 13.1], "log10_prefactor": 19.4}], "H2*": [{"step": "H2* → H2(g)", "values": "as above"}, {"step": "H2* → 2 H*", "rev-vdW-DF2": [-1.43, 0.07, 10.5, 10.5, 10.6], "r²SCAN+rVV10": [-1.67, 0.01, 11.1, 11.1, 11.1], "optB88-vdW": [-1.3, 0.08, 10.3, 10.4, 10.5], "RPBE": [-1.2, 0.15, 9.6, 9.8, 10.0], "bonds_at_the_saddle": "H–H 0.76 Å", "log10_prefactor": 11.1}, {"step": "H2* + Cl* → HCl* + H*", "note": "Its top isn't a converged saddle, but is held where a learned potential's was.", "rev-vdW-DF2": [0.59, -3.0, -0.7, 0.8], "r²SCAN+rVV10": [0.64, -2.9, -0.7, 0.9], "optB88-vdW": [0.64, 1.42, -3.9, -1.5, 0.2], "RPBE": [0.42, 1.45, -4.2, -1.8, 0.0], "log10_prefactor": 11.0}], "tmeda*": [{"step": "tmeda* → CH3N(CH3)CH2CHN(CH3)CH3* + H*", "rev-vdW-DF2": [-0.57, 0.58, 8.5, 9.4, 10.0], "r²SCAN+rVV10": [-0.8, 0.34, 11.0, 11.4, 11.7], "optB88-vdW": [-0.39, 6.9, 8.0, 8.8], "RPBE": [-0.23, 7.0, 8.1, 8.9], "bonds_at_the_saddle": "C–H 1.69 Å", "log10_prefactor": 14.5}, {"step": "tmeda* → CH3N(CH2)CH2CH2N(CH3)CH3* + H*", "rev-vdW-DF2": [-0.42, 0.62, 7.5, 8.4, 9.1], "r²SCAN+rVV10": [-0.71, 0.55, 8.3, 9.1, 9.7], "optB88-vdW": [-0.19, 0.75, 6.2, 7.3, 8.2], "RPBE": [-0.19, 0.8, 5.7, 6.9, 7.8], "bonds_at_the_saddle": "C–H 1.46 Å", "log10_prefactor": 13.9}, {"step": "tmeda* → tmeda(g)", "rev-vdW-DF2": [1.36, 1.36, 5.2, 7.5, 9.1], "r²SCAN+rVV10": [1.4, 1.4, 4.7, 7.1, 8.8], "optB88-vdW": [1.49, 1.49, 3.8, 6.4, 8.1], "RPBE": [0.0, 13.0, 13.1, 13.1], "log10_prefactor": 19.4}], "N(CH3)2*": [{"step": "N(CH3)2* → CH3NCH2* + H*", "values": "as above"}]}, "the_precursor_alone": {"about": "One dose and purge of the precursor on the clean face at 400 °C, in rev-vdW-DF2's simulation.", "gases_given_off_less_taken_up_per_nm2": {"H2(g)": 17, "HCN(g)": 4.3, "Co(tmeda)Cl2(g)": -2.4, "tmeda(g)": 0.057, "C2H4(g)": 0.014, "AlCl3(g)": 0.0076}, "left_on_each_nm2": {"AlCl*": 4.8, "C2*": 4.2, "CCNC*": 0.42, "Co*": 0.3}, "one_of_its_routes": "2 CoAl(s) + Co(tmeda)Cl2(g) → 3 Co(s) + 2 AlCl* + 2 HCN(g) + 7 H2(g) + 2 C2*", "steps": [{"step": "Co(tmeda)Cl2(g) → Co(tmeda)Cl2*", "values": "as above"}, {"step": "Co(tmeda)Cl2* → Co(tmeda)Cl* + Cl*", "values": "as above"}, {"step": "Co(tmeda)Cl* → Co(tmeda)* + Cl*", "values": "as above"}, {"step": "Co(tmeda)* → Co(CH3N(CH2)CH2CH2N(CH3)CH3)* + H*", "values": "as above"}, {"step": "Co(CH3N(CH2)CH2CH2N(CH3)CH3)* → Co* + CH3N(CH2)CH2CH2N(CH3)CH3*", "values": "as above"}, {"step": "CH3N(CH2)CH2CH2N(CH3)CH3* → CH3N(CH)CH2CH2N(CH3)CH3* + H*", "values": "as above"}, {"step": "CH3N(CH)CH2CH2N(CH3)CH3* → CH3N(CH)CH2CH2N(CH2)CH3* + H*", "values": "as above"}, {"step": "CH3N(CH)CH2CH2N(CH2)CH3* → CH3N(C)CH2CH2N(CH2)CH3* + H*", "values": "as above"}, {"step": "CH3N(C)CH2CH2N(CH2)CH3* → CH3N(C)CH2CH2N(CH)CH3* + H*", "values": "as above"}, {"step": "CH3N(C)CH2CH2N(CH)CH3* → CH3N(C)CH2CH2N(C)CH3* + H*", "values": "as above"}, {"step": "CH3N(C)CH2CH2N(C)CH3* → CH3N(C)CH2CH2N(C)CH2* + H*", "values": "as above"}, {"step": "CH3N(C)CH2CH2N(C)CH2* → CH3N(C)CH2CH2NC* + CH2*", "values": "as above"}, {"step": "CH3N(C)CH2CH2NC* → CH3N(C)CH2CHNC* + H*", "values": "as above"}, {"step": "CH3N(C)CH2CHNC* → CH3N(C)CH2CH* + CN*", "values": "as above"}, {"step": "CH3N(C)CH2CH* → CH3N(C)CH2C* + H*", "values": "as above"}, {"step": "CH3N(C)CH2C* → CH3NC* + CH2C*", "values": "as above"}, {"step": "CH3NC* → CH2NC* + H*", "values": "as above"}, {"step": "CH2NC* → CN* + CH2*", "values": "as above"}, {"step": "CH2C* → CHC* + H*", "values": "as above"}, {"step": "CHC* → C2* + H*", "rev-vdW-DF2": [0.28, 1.3, 0.7, 2.9, 4.5], "r²SCAN+rVV10": [0.32, 1.34, 0.3, 2.6, 4.2], "optB88-vdW": [0.27, 0.4, 2.6, 4.2], "RPBE": [0.35, 1.34, 0.2, 2.5, 4.1], "bonds_at_the_saddle": "C–H 1.62 Å", "log10_prefactor": 14.3}, {"step": "CH2* → CH* + H*", "times": "2", "values": "as above"}, {"step": "CH* → C* + H*", "times": "2", "values": "as above"}, {"step": "CN* + H* → HCN*", "times": "2", "values": "as above"}, {"step": "HCN* → HCN(g)", "times": "2", "values": "as above"}, {"step": "2 C* → C2*", "values": "as above"}, {"step": "2 H* → H2*, with no saddle by assumption", "times": "7", "values": "as above"}, {"step": "H2* → H2(g)", "times": "7", "values": "as above"}, {"step": "Co* → Co(s)", "values": "as above"}, {"step": "CoAl(s) → Co(s) + Al*", "times": "2", "reaction_energy_eV": {"rev-vdW-DF2": 0.65, "r²SCAN+rVV10": 0.53, "optB88-vdW": 0.62, "RPBE": 0.77}}, {"step": "Al* + Cl* → AlCl*", "times": "2", "values": "as above"}]}, "by_thermodynamics": {"about": "Each reactant's most favourable overall reaction by itself or with the film, whatever its rate, among the calculated solids and this network's gases, by rev-vdW-DF2's free energy at 300 °C.", "Co(tmeda)Cl2": {"reaction": "8/3 CoAl(s) + Co(tmeda)Cl2(g) → 2/3 AlCl3(s) + 2 AlN(s) + 11/3 Co(s) + 2 C(s) + 4 CH4(g)", "electronic energy, and free energy at 200, 300 and 400 °C with each gas at 1 bar, in eV": {"rev-vdW-DF2": [-7.32, -9.41, -9.76, -10.1], "r²SCAN+rVV10": [-7.57, -9.66, -10.01, -10.35], "optB88-vdW": [-7.86, -9.95, -10.3, -10.64], "RPBE": [-6.34, -8.43, -8.78, -9.12]}, "agreement": "The functionals agree on the sign at 300 °C, where they differ by up to 1.52 eV, or 16% of its mean size."}, "Al(N(CH3)2)3": {"reaction": "4 CoAl(s) + [Al(N(CH3)2)3]2(g) → 6 AlN(s) + 4 Co(s) + 3 C(s) + 9 CH4(g)", "electronic energy, and free energy at 200, 300 and 400 °C with each gas at 1 bar, in eV": {"rev-vdW-DF2": [-13.83, -19.33, -20.3, -21.26], "r²SCAN+rVV10": [-15.72, -21.23, -22.2, -23.15], "optB88-vdW": [-14.72, -20.23, -21.2, -22.15], "RPBE": [-13.42, -18.93, -19.9, -20.85]}, "agreement": "The functionals agree on the sign at 300 °C, where they differ by up to 2.30 eV, or 11% of its mean size."}, "H2": "none"}, "decomposition_in_the_gas": {"method": "Single points in Gaussian bases in our DFT code, on PBE0-D3(BJ) structures, for the single steps that a search with the learned potential OrbMol-v2 found likeliest. Saddles have transition-state theory's rates, and bonds that break without one a ceiling, from rejoining at every collision. The rates are for 10 Pa of the vapour in 100 Pa of N2, and are forward ones alone, so less is lost where the products rejoin. Surfaces, chains and routes of several steps aren't counted, and can be far faster. Against 5 measured rates of silanes' and aluminium alkyls' eliminations at high pressure, the rates were off by a mean factor of 18.1 in ωB97M-V, 19.8 in PBE0-D3(BJ) and 86.0 in r²SCAN-D4. As free-energy barriers, in ωB97M-V, 8 differences between them of over 0.2 eV (0.68 on average) were 29% off, and 100% had the right sign. So ωB97M-V missed our pass mark (tenfold, with differences under 50% off and 85% right in sign). No transition metal's rate was checked, nor the slowing at low pressure. These rates aren't in the simulation.", "Co(tmeda)Cl2": {"fastest_at_400_°C": "Co(tmeda)Cl2 → CoCl2 + tmeda", "doubts": ["Some of these results are doubtful; see the notes after them."], "log10 of a ceiling on the calculated channels' forward rate per second at 200, 300 and 400 °C": {"ωB97M-V": [-4.8, -0.8, 2.1], "PBE0-D3(BJ)": [-4.5, -0.5, 2.3], "r²SCAN-D4": [-4.4, -0.4, 2.4], "ωB97M(2)": [-6.2, -1.9, 1.1], "CCSD(T)": [-8.2, -3.5, -0.3]}, "notes_on_the_results": {"doubts": ["ωB97M-V's energy of Co(tmeda)Cl2 → CoCl2 + tmeda is 30 kJ/mol below CCSD(T)'s 259 (both electronic), so the main value is unsure."]}}, "Al(N(CH3)2)3": {"fastest_at_400_°C": "Al(N(CH3)2)3 → AlH(N(CH3)2)2 + CH3NCH2", "doubts": ["These are the rates of the route through single Al(N(CH3)2)3 alone, and neither the vapour's rate nor a ceiling on it: at 300 °C it's mostly oligomers, which may decompose far faster by themselves.", "Some of these results are doubtful; see the notes after them."], "log10 of the calculated channels' forward rate per second at 200, 300 and 400 °C": {"ωB97M-V": [-10.5, -5.0, -1.2], "PBE0-D3(BJ)": [-9.6, -4.3, -0.5], "r²SCAN-D4": [-8.3, -3.2, 0.4], "ωB97M(2)": [-10.5, -5.0, -1.2], "CCSD(T)": [-10.8, -5.3, -1.4]}, "notes_on_the_results": {"doubts": ["The splitting of Al2(N(CH3)2)6 isn't counted as decomposition. In ωB97M-V, under 0.1% of the formula units in 10 Pa are single Al(N(CH3)2)3 at 100 °C, and 16.8% at 400 °C. The total lacks their reactions with each other, and the oligomers' own channels."]}}, "H2": {"fastest_at_400_°C": "H2 → 2 H", "log10 of a ceiling on the calculated channels' forward rate per second at 200, 300 and 400 °C": {"ωB97M-V": [-39.8, -31.6, -25.8], "PBE0-D3(BJ)": [-38.0, -30.1, -24.5], "r²SCAN-D4": [-39.4, -31.3, -25.6], "ωB97M(2)": [-39.8, -31.6, -25.8], "CCSD(T)": [-40.2, -31.9, -26.1]}}}}, "simulated_growth": {"about": "Simulated every 25 °C. Growth is the metal's atoms a nm² in the last cycle, and counts from 0.15. It's unlimited, as in chemical vapour deposition, if it's over 30 or if a dose of the precursor by itself still deposits over a quarter as much after 200 to 1,900 s of it, on the shared steps, which lack any traps or routes that this cycle's add. That deposit may then still be changing, by tenfold or more. What one reactant deposits otherwise is named at about that share, and etching is a net loss of the metal. Such rates assume an endless supply of gas. Self-limited growth needn't be saturated, since the cycle may clear the residues that stop a reactant by itself. A window is where growth is self-limited, the metal's share of the deposit is within 9 at.% of the film's, the precursor doesn't go on depositing with its residues, and no foreign solid is named. One is named only if it's favoured at the end of every dose (in unlimited growth, of the precursor's), among the elements and the incomplete set of compounds, nearly all binary, that were calculated. The face also has to hold over one atom a nm² of each of its foreign elements, even if only in whole ligands, so a solid may be favoured within a window too. Of several, the one that gains most for each of its atoms is named, though another may be more stable. Where the cycles swing, and no solid passes that test in all of them, one that passes it in over half of them is named. Wherever growth passed those tests as self-limited, up to five cycles were also run with the precursor's dose 100 times as long, and likewise with that of any co-reactant with Al or Zn. The precursor's part of a deposit is its metal, and that co-reactant's is all the rest. Unless that part was then under 4.5 atoms a nm², or under 7.5 times the usual growth, whole runs followed with the dose 10 and 100 times as long, and one that swings gives its mean. A rise from one length to the next is steep if each usual dose's length adds over 0.15 atoms a nm², and over a quarter of the usual growth. Growth doesn't count as self-limited where that part passes 45 atoms a nm² (80 for the precursor on a metal, with a co-reactant of Si or B, or with one of Al or Zn where the precursor alone deposits under 0.15) with or after a steep rise, even if it then levels off. Where the hundredfold dose gave under 45, but over 13.5 and over 22.5 times the usual growth, a dose 1,000 times as long was run too, which counts only if its own rise is steep. All those runs start from the clean face, which a longer dose can poison sooner, so a rise can be missed. The amounts are given up to 400 °C, and not for the further runs. All four functionals put every checked deposition from a halide, a carbonyl or RuO4 too far uphill, by about half of its enthalpy's mean size, so a lack of growth, or etching, may be false even where they agree.", "doubt": "The precursor's carbon has no sink in the model's main runs, so any that stays shuts the face, and limits the growth by assumption. A lack of deposition by the precursor alone, or a window's upper end, is therefore no sign that it's stable. In the other limit, if its carbon can also become graphite with no barrier, which may be too easy, the precursor alone first goes on depositing at 500 °C in rev-vdW-DF2. Only bare C atoms and chains become graphite, so any other fragments can jam the face, and delay that by over 100 K. At 325 °C in r²SCAN+rVV10, where no growth is given, Co starts to deposit within 200 more cycles, though perhaps not as the pure film. A functional was run so long at one temperature at most, so growth may start late at others too.", "rev-vdW-DF2": {"outcomes": {"50 to 200 °C": "no growth of CoAl, with solid AlN favoured", "225 to 350 °C": "self-limited growth, with solid AlN favoured", "375 to 400 °C": "growth; the co-reactant by itself, from the clean face, goes on depositing its own metal", "425 to 475 °C": "growth, off the film's composition; a dose converts or removes nearly all of the main solid within reach, so the amounts may depend on that assumed depth; the co-reactant by itself, from the clean face, goes on depositing its own metal", "500 to 650 °C": "the cycles deposit an excess of the co-reactant's metal, off the film's composition; a dose converts or removes nearly all of the main solid within reach, so the amounts may depend on that assumed depth; the co-reactant by itself, from the clean face, goes on depositing its own metal"}, "°C": [100, 150, 200, 250, 300, 350, 400], "Co in a cycle": [0, 0.015, 1.3, 2.6, 2.8, 2.8], "Al in a cycle": [0.007, 0.015, 1.3, 2.6, 2.8, 3.0], "Co from the precursor alone, with no sink for its carbon": [0, 0, 0.022, 0, 0, 0, 0], "Co from the precursor alone, if its residues can form solids, and its carbon graphite, with no barrier": [0, 0, 0.0055, 0.0067, 0, 0, 0], "atoms from Al(N(CH3)2)3 alone, in one dose after a long exposure of the clean face": [0, 0.0086, 0, 0.0097, 0.022, 0.27, 2.6], "still_changing_in_the_last_cycle": "175 °C", "where_the_layer_swings_from_cycle_to_cycle_so_that_the_last_ones'_mean_is_given": "200 to 300 and 375 °C", "C left in broken ligands by its first dose": [13, 13, 13, 11, 11, 9.6], "at_200_°C_where_the_cycles_give_no_growth": {"left_on_each_nm2": {"AlCl*": 7.7, "CH3N(C)CHC*": 3.7, "H*": 3.2, "CN*": 0.24}}}, "r²SCAN+rVV10": {"°C": [100, 150, 200, 250, 300, 350, 400], "Co in a cycle": [0, 0, 0, 0.007], "Al in a cycle": [0.017, 0, 0], "Co from the precursor alone, with no sink for its carbon": [0, 0, 0, 0.0057, 0.013, 0, 0], "Co from the precursor alone, if its residues can form solids, and its carbon graphite, with no barrier": [0, 0, 0, 0.0057, 0.018, 0.026, 0.0052], "atoms from Al(N(CH3)2)3 alone, in one dose after a long exposure of the clean face": [0, 0, 0, 0.0067, 0.011, 0.051, 0.66], "still_changing_in_the_last_cycle": "225 and 275 to 325 °C", "earlier_cycles_that_did_grow_where_the_last_doesn't,_if_ten_or_more": {"325 °C": 11}, "where_the_layer_swings_from_cycle_to_cycle_so_that_the_last_ones'_mean_is_given": "450 and 525 °C", "C left in broken ligands by its first dose": [13, 13, 13, 13, 13, 11, 9.8], "at_325_°C_where_the_cycles_give_no_growth": {"Co in a cycle, as the mean of the last 20 of 200 more": 0.15, "most_limiting_step": "HCN* → HCN(g), in the dose and purge of Co(tmeda)Cl2. Its barrier on the bare face is 2.67 eV. Made ten times faster both ways, it raises the growth a few cycles later from 0.066 to 0.24, the most of 41 tried that pile up no residue. Over the last 20 of 200 more cycles the mean growth is 0.76 with that haste, and 0.15 without."}}, "optB88-vdW": {"outcomes": {"50 to 175 °C": "no growth of CoAl, with solid AlN favoured", "200 °C": "self-limited growth, with solid AlN favoured", "225 °C": "self-limited growth, with solid C favoured", "250 to 325 °C": "self-limited growth, with solid AlN favoured", "425 °C": "growth, off the film's composition; the co-reactant by itself, from the clean face, goes on depositing its own metal", "450 to 475 °C": "growth, off the film's composition; a dose converts or removes nearly all of the main solid within reach, so the amounts may depend on that assumed depth; the co-reactant by itself, from the clean face, goes on depositing its own metal", "500 °C": "growth, off the film's composition; the co-reactant by itself, from the clean face, goes on depositing its own metal", "525 to 650 °C": "the cycles deposit an excess of the co-reactant's metal, off the film's composition; a dose converts or removes nearly all of the main solid within reach, so the amounts may depend on that assumed depth; the co-reactant by itself, from the clean face, goes on depositing its own metal"}, "°C": [100, 150, 200, 250, 300, 350, 400], "Co in a cycle": [0, 0.034, 0.51, 1.9, 3.2, 3.1, 2.9], "Al in a cycle": [0.014, 0.034, 0.51, 1.9, 3.2, 3.1, 3.1], "Co from the precursor alone, with no sink for its carbon": [0, 0.0088, 0, 0, 0, 0, 0], "Co from the precursor alone, if its residues can form solids, and its carbon graphite, with no barrier": [0, 0.0092, 0, 0, 0, 0, 0], "atoms from Al(N(CH3)2)3 alone, in one dose after a long exposure of the clean face": [0, 0, 0, 0, 0.021, 0.046, 0.5], "atoms a nm² in a cycle with longer doses of Al(N(CH3)2)3": {"400 °C": {"times as long": [10, 100], "Co": [2.9, 3.1, 2.8], "Al": [3.1, 11, 42]}}, "still_changing_in_the_last_cycle": "125 °C", "earlier_cycles_that_did_grow_where_the_last_doesn't,_if_ten_or_more": {"175 °C": 19}, "where_the_layer_swings_from_cycle_to_cycle_so_that_the_last_ones'_mean_is_given": "200 to 300 °C", "C left in broken ligands by its first dose": [11, 9.9, 9.0], "at_175_°C_where_the_cycles_give_no_growth": {"left_on_each_nm2": {"AlCl*": 7.6, "CH3N(C)CHC*": 3.1, "H*": 2.2, "Co(CH3N(CH2)CH2CH2N(CH3)CH3)*": 0.4}, "most_limiting_step": "Co(tmeda)* → Co* + tmeda*, in the dose and purge of H2. Its barrier on the bare face is 1.45 eV. Made ten times faster both ways, it raises the growth a few cycles later from 0.095 to 0.24, the most of 31 tried that pile up no residue. Over the last 20 of 200 more cycles the mean growth is 0.5 with that haste, and 0.095 without. It makes a bare adatom, which real growth may not need."}}, "RPBE": {"outcomes": {"50 to 175 °C": "no growth of CoAl, with solid AlN favoured", "200 °C": "no growth of CoAl, with solid C favoured", "225 °C": "no growth of CoAl", "250 °C": "self-limited growth, off the film's composition", "275 to 625 °C": "no growth of CoAl", "650 °C": "no growth of CoAl; the co-reactant by itself, from the clean face, goes on depositing its own metal"}, "°C": [100, 150, 200, 250, 300, 350, 400], "Co in a cycle": [0, 0.0077, 0.1, 0.16, 0.14], "Al in a cycle": [0, 0.0077, 0, 0, -0.0086], "Co from the precursor alone, with no sink for its carbon": [0, 0.012, 0, 0.0051, 0.0062, 0.0078, 0.0068], "Co from the precursor alone, if its residues can form solids, and its carbon graphite, with no barrier": [0, 0.012, 0.017, 0.017, 0, 0, 0.029], "still_changing_in_the_last_cycle": "125, 200, 250 and 550 °C", "where_the_film_loses_almost_only_Al,_which_can't_last": "50 °C", "earlier_cycles_that_did_grow_where_the_last_doesn't,_if_ten_or_more": {"225 °C": 59}, "C left in broken ligands by its first dose": [0.23, 0.32, 0.8, 0.96, 0.78, 0.63, 0.53], "at_225_°C_where_the_cycles_give_no_growth": {"left_on_each_nm2": {"AlCl*": 1.2, "Co*": 0.81, "C*": 0.076}, "most_limiting_step": "Co(tmeda)Cl2* → Co(tmeda)Cl* + Cl*, in the dose and purge of Co(tmeda)Cl2. Its barrier on the bare face is 0.04 eV. Made ten times faster both ways, it raises the growth a few cycles later from 0.15 to 0.35, the most of 32 tried that pile up no residue. Over the last 20 of 200 more cycles the mean growth is 0.35 with that haste, and 0.15 without."}}, "rev-vdW-DF2, if every adsorbate crowds every other": {"50 to 125 °C": "no growth of CoAl, with solid AlN favoured", "150 to 175 °C": "no growth of CoAl, with solid C favoured", "200 to 275 °C": "self-limited growth, off the film's composition, with solid C favoured", "300 to 650 °C": "self-limited growth, off the film's composition"}, "rev-vdW-DF2, if a metal atom can join or leave the film with one halogen, as at a kink": {"50 to 200 °C": "no growth of CoAl, with solid AlN favoured", "225 to 350 °C": "self-limited growth, with solid AlN favoured", "375 to 400 °C": "growth; the co-reactant by itself, from the clean face, goes on depositing its own metal", "425 to 475 °C": "growth, off the film's composition; a dose converts or removes nearly all of the main solid within reach, so the amounts may depend on that assumed depth; the co-reactant by itself, from the clean face, goes on depositing its own metal", "500 to 650 °C": "the cycles deposit an excess of the co-reactant's metal, off the film's composition; a dose converts or removes nearly all of the main solid within reach, so the amounts may depend on that assumed depth; the co-reactant by itself, from the clean face, goes on depositing its own metal"}}, "one_simulated_cycle": {"about": "The mean of the last 30 of the 100 cycles, which swing, of rev-vdW-DF2's simulation at 300 °C, on each nm². Only the largest amounts are given.", "doses": [{"dose": "Co(tmeda)Cl2", "gases_given_off_less_taken_up": {"H2(g)": 14, "HCN(g)": 4.8, "Co(tmeda)Cl2(g)": -2.6, "AlCl3(g)": 1.6, "tmeda(g)": 0.024, "C2H4(g)": 0.013, "C2H2(g)": 0.0084}, "left_after_its_purge": {"AlCl*": 7.7, "Al*": 3.2, "CH3N(C)CHC*": 2.1, "C2*": 1.8, "CCNC*": 0.59}, "change_in_solids": {"CoAl(s)": 2.2, "Co(s)": 0.34}}, {"dose": "Al(N(CH3)2)3", "gases_given_off_less_taken_up": {"CH3NCH2(g)": 12, "H2(g)": 6.8, "Al(N(CH3)2)3(g)": -4.0, "HCN(g)": 0.43, "[Al(N(CH3)2)3]2(g)": -0.2, "C2H2(g)": 0.14, "Al(N(CH3)2)Cl2(g)": 0.11}, "left_after_its_purge": {"AlCl*": 7.5, "Al*": 7.2, "CH3N(C)CHC*": 2.1, "C2*": 1.9, "CCNC*": 0.46, "Al(N(CH3)2)*": 0.15}, "change_in_solids": {"CoAl(s)": 0.36, "Co(s)": -0.34}}, {"dose": "H2", "gases_given_off_less_taken_up": {"H2(g)": -10, "CH4(g)": 4.3, "C2H4(g)": 3.0, "HCN(g)": 0.33}, "left_after_its_purge": {"AlCl*": 7.5, "Al*": 7.3, "CN*": 2.4, "C*": 1.2}, "change_in_solids": {}}]}, "simulated_window_up_to_400_°C": {"rev-vdW-DF2": "none", "r²SCAN+rVV10": "none", "optB88-vdW": "350 to 400 °C", "RPBE": "none", "agreement": "The functionals disagree on whether there is one.", "rev-vdW-DF2, if every adsorbate crowds every other": "none", "rev-vdW-DF2, if a metal atom can join or leave the film with one halogen, as at a kink": "none", "what the precursor's own deposition leaves of each window if its carbon can also become graphite with no barrier": {"optB88-vdW": "350 to 400 °C"}, "self-limited growth, without the window's other conditions": {"rev-vdW-DF2": "225 to 350 °C", "r²SCAN+rVV10": "350 to 375 °C", "optB88-vdW": "200 to 400 °C", "RPBE": "250 °C"}}}